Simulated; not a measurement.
{"formula": "Pb5Ge3O11", "space_group": "P3", "property": "the elastic constants, and the bulk, shear and Young's moduli, in a hybrid", "method": {"name": "small strains in a hybrid, starting from the crystal as relaxed in r²SCAN0", "program": "dft", "run_in": "r²SCAN0", "as_run": ["The DFT code strained the relaxed crystal in r²SCAN0. Its stresses are corrected for a coarse k-mesh by runs of r²SCAN."], "in_general": "The crystal is strained slightly along each independent direction, in the hybrid that relaxed it and its own magnetic order. Each cell's atoms are relaxed on a coarse k-mesh, and r²SCAN's change of stress on a fine one corrects for that, except in a magnetic or correlated insulator, or where a strain nearly closes r²SCAN's gap. The moduli are Hill's means at 0 K. The DFT code relaxes the crystal and each strained cell's atoms, and gives the stresses. Our own scripts combine them and fit the constants."}, "notes": ["The DFT code strained the relaxed crystal in r²SCAN0. Its stresses are corrected for a coarse k-mesh by runs of r²SCAN."], "values": {"bulk_modulus_in_GPa": 37, "shear_modulus_in_GPa": 24, "Young's_modulus_in_GPa": 59}, "structure": {"cell": {"a": 10.254, "c": 10.688}, "sites": [["Pb", "1a", 0, 0, 0], ["Pb", "1a", 0, 0, 0.3266], ["Pb", "1a", 0, 0, 0.6454], ["Pb", "1b", "1/3", "2/3", 0.3265], ["Pb", "1b", "1/3", "2/3", 0.6718], ["Pb", "1b", "1/3", "2/3", 0.9918], ["Pb", "3d", 0.3996, 0.0579, 0.5099], ["Pb", "3d", 0.4075, 0.0803, 0.1403], ["Pb", "3d", 0.4119, 0.3392, 0.851], ["Ge", "3d", 0.0553, 0.7186, 0.1664], ["Ge", "3d", 0.0555, 0.3295, 0.8314], ["Ge", "3d", 0.0681, 0.7127, 0.4695], ["O", "3d", 0.0246, 0.6298, 0.3165], ["O", "3d", 0.085, 0.8284, 0.8681], ["O", "3d", 0.1543, 0.5265, 0.8325], ["O", "3d", 0.1639, 0.4121, 0.1524], ["O", "3d", 0.1626, 0.167, 0.4884], ["O", "3d", 0.1921, 0.1429, 0.1563], ["O", "3d", 0.1937, 0.4601, 0.4689], ["O", "3d", 0.2868, 0.0288, 0.6881], ["O", "3d", 0.3552, 0.0918, 0.9402], ["O", "3d", 0.4283, 0.4195, 0.059], ["O", "3d", 0.4298, 0.4299, 0.5789]], "relaxed_in": "r²SCAN0", "starting_structure": "a measured one from the Crystallography Open Database"}, "notes_on_the_results": {"notes": ["Elastic constants in GPa (atoms relaxed under strains of about 1%, x along a and y in the plane of a and b): C₁₁ = 70.7, C₁₂ = 25.7, C₁₃ = 14.5, C₃₃ = 84.2, C₄₄ = 21.4, C₁₄ = 0.0, C₁₅ = −2.3.", "A polycrystal, by Hill's mean: bulk modulus 37.2 GPa, shear modulus 23.9 GPa, Young's modulus 59.1 GPa, Poisson's ratio 0.24.", "Held at the hybrid's lattice and not its own, and with its atoms relaxed, r²SCAN gives a bulk modulus of 39.5 GPa and a shear modulus of 23.4 GPa."]}, "run_times": {"this_calculation": ["r²SCAN relaxation in a fixed cell for the elastic constants, 5 runs (57 atoms, 3×3×3 k-mesh): from 2.0 min (8 steps) to 3.8 min (7 steps) on 16 vCPUs, summing to 16 min.", "r²SCAN0 relaxation in a fixed cell for the elastic constants, 4 runs (57 atoms, 3 k-points): from 69 s to 4.2 min (both of those: 6 steps) on 16 vCPUs, summing to 7.8 min.", "r²SCAN single point for the elastic constants, 4 runs (57 atoms, 3 k-points): 15 to 17 s each on 4 vCPUs (AMD EPYC), summing to 65 s.", "r²SCAN single point for the elastic constants, 4 runs (57 atoms, 3×3×3 k-mesh): 35 to 78 s each on 16 vCPUs, summing to 3.4 min.", "Together these used 7.3 vCPU-hours."]}}